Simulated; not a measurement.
{"formula": "Na2Ca4ZrNbSi4O17F", "space_group": "P2_1", "property": "electric field gradients and quadrupole couplings", "method": {"name": "r²SCAN", "program": "dft", "known_error": "In our tests on 74 crystals, 83 quadrupole couplings of various elements lay typically 10% from the measured ones, and within 25% four times in five, though small ones can be far off."}, "notes": ["The gradients are for atoms at rest. Vzz is the tensor's principal value of largest size. A coupling is the size of eQVzz/h, for the isotope's tabulated quadrupole moment Q (Stone, IAEA, INDC(NDS)-0833, 2021). A site's number counts its element's sites in the structure's order.", "The remaining notes are on the crystal's structure and ground state.", "In a wide-gap oxide of Ti, V, Nb, Ta, Mo or W, the gap in r²SCAN is typically 0 to 15% below the measured edge of absorption, by our tests."], "caution": "Some of these results are doubtful; see the notes after them.", "values": {"sites": {"Na1": {"Vzz_1e21_V_per_m2": 0.79, "asymmetry": 0.63, "Vzz_axis": "at 89° to its shortest bond (to F)", "isotope": "23Na", "quadrupole_coupling_size_MHz": 1.98, "highest_NQR_line_MHz": 1.06}, "Na2": {"Vzz_1e21_V_per_m2": -1.76, "asymmetry": 0.76, "Vzz_axis": "along its bonds to F and O", "isotope": "23Na", "quadrupole_coupling_size_MHz": 4.43, "highest_NQR_line_MHz": 2.42}, "Ca1": {"Vzz_1e21_V_per_m2": -4.71, "asymmetry": 0.53, "isotope": "43Ca", "quadrupole_coupling_size_MHz": 4.65, "highest_NQR_line_MHz": 0.967}, "Ca2": {"Vzz_1e21_V_per_m2": 3.34, "asymmetry": 0.48, "isotope": "43Ca", "quadrupole_coupling_size_MHz": 3.29, "highest_NQR_line_MHz": 0.689}, "Ca3": {"Vzz_1e21_V_per_m2": 2.92, "asymmetry": 0.44, "isotope": "43Ca", "quadrupole_coupling_size_MHz": 2.89, "highest_NQR_line_MHz": 0.606}, "Ca4": {"Vzz_1e21_V_per_m2": 3.69, "asymmetry": 0.81, "isotope": "43Ca", "quadrupole_coupling_size_MHz": 3.64, "highest_NQR_line_MHz": 0.725}, "Zr": {"Vzz_1e21_V_per_m2": 4.27, "asymmetry": 0.98, "isotope": "91Zr", "quadrupole_coupling_size_MHz": 18.2, "highest_NQR_line_MHz": 4.82}, "Nb": {"Vzz_1e21_V_per_m2": -6.94, "asymmetry": 0.49, "isotope": "93Nb", "quadrupole_coupling_size_MHz": 53.7, "highest_NQR_line_MHz": 8.77}, "Si1": {"Vzz_1e21_V_per_m2": 3.9, "asymmetry": 0.6}, "Si2": {"Vzz_1e21_V_per_m2": 2.88, "asymmetry": 0.81}, "Si3": {"Vzz_1e21_V_per_m2": 2.51, "asymmetry": 0.66}, "Si4": {"Vzz_1e21_V_per_m2": 2.95, "asymmetry": 0.83}, "O1": {"Vzz_1e21_V_per_m2": 3.82, "asymmetry": 0.29, "isotope": "17O", "quadrupole_coupling_size_MHz": 2.37, "highest_NQR_line_MHz": 0.698}, "O2": {"Vzz_1e21_V_per_m2": -1.73, "asymmetry": 0.47, "isotope": "17O", "quadrupole_coupling_size_MHz": 1.07, "highest_NQR_line_MHz": 0.309}, "O3": {"Vzz_1e21_V_per_m2": 8.35, "asymmetry": 0.09, "isotope": "17O", "quadrupole_coupling_size_MHz": 5.17, "highest_NQR_line_MHz": 1.55}, "O4": {"Vzz_1e21_V_per_m2": 4.29, "asymmetry": 0.23, "isotope": "17O", "quadrupole_coupling_size_MHz": 2.65, "highest_NQR_line_MHz": 0.788}, "O5": {"Vzz_1e21_V_per_m2": 7.33, "asymmetry": 0.26, "isotope": "17O", "quadrupole_coupling_size_MHz": 4.54, "highest_NQR_line_MHz": 1.34}, "O6": {"Vzz_1e21_V_per_m2": 4.81, "asymmetry": 0.25, "isotope": "17O", "quadrupole_coupling_size_MHz": 2.98, "highest_NQR_line_MHz": 0.883}, "O7": {"Vzz_1e21_V_per_m2": 4.64, "asymmetry": 0.32, "isotope": "17O", "quadrupole_coupling_size_MHz": 2.87, "highest_NQR_line_MHz": 0.845}, "O8": {"Vzz_1e21_V_per_m2": 5.55, "asymmetry": 0.56, "isotope": "17O", "quadrupole_coupling_size_MHz": 3.43, "highest_NQR_line_MHz": 0.978}, "O9": {"Vzz_1e21_V_per_m2": 4.35, "asymmetry": 0.22, "isotope": "17O", "quadrupole_coupling_size_MHz": 2.69, "highest_NQR_line_MHz": 0.801}, "O10": {"Vzz_1e21_V_per_m2": 1.81, "asymmetry": 0.59, "isotope": "17O", "quadrupole_coupling_size_MHz": 1.12, "highest_NQR_line_MHz": 0.317}, "O11": {"Vzz_1e21_V_per_m2": 4.49, "asymmetry": 0.26, "isotope": "17O", "quadrupole_coupling_size_MHz": 2.78, "highest_NQR_line_MHz": 0.823}, "O12": {"Vzz_1e21_V_per_m2": 4.45, "asymmetry": 0.36, "isotope": "17O", "quadrupole_coupling_size_MHz": 2.76, "highest_NQR_line_MHz": 0.807}, "O13": {"Vzz_1e21_V_per_m2": 4.01, "asymmetry": 0.47, "isotope": "17O", "quadrupole_coupling_size_MHz": 2.48, "highest_NQR_line_MHz": 0.716}, "O14": {"Vzz_1e21_V_per_m2": 5.31, "asymmetry": 0.31, "isotope": "17O", "quadrupole_coupling_size_MHz": 3.28, "highest_NQR_line_MHz": 0.967}, "O15": {"Vzz_1e21_V_per_m2": 4.5, "asymmetry": 0.57, "isotope": "17O", "quadrupole_coupling_size_MHz": 2.79, "highest_NQR_line_MHz": 0.792}, "O16": {"Vzz_1e21_V_per_m2": 1.73, "asymmetry": 0.7, "isotope": "17O", "quadrupole_coupling_size_MHz": 1.07, "highest_NQR_line_MHz": 0.297}, "O17": {"Vzz_1e21_V_per_m2": 3.95, "asymmetry": 0.12, "isotope": "17O", "quadrupole_coupling_size_MHz": 2.45, "highest_NQR_line_MHz": 0.732}, "F": {"Vzz_1e21_V_per_m2": 1.0, "asymmetry": 0.45}}}, "structure": {"cell": {"a": 7.294, "b": 10.259, "c": 10.837, "beta": 108.96}, "sites": [["Na", "2a", 0.0524, 0, 0.3675], ["Na", "2a", 0.1874, 0.1492, 0.122], ["Ca", "2a", 0.0531, 0.3801, 0.3481], ["Ca", "2a", 0.1989, 0.7645, 0.1533], ["Ca", "2a", 0.2989, 0.262, 0.854], ["Ca", "2a", 0.4461, 0.4916, 0.6337], ["Zr", "2a", 0.4467, 0.8734, 0.658], ["Nb", "2a", 0.3037, 0.6346, 0.865], ["Si", "2a", 0.0648, 0.6943, 0.4391], ["Si", "2a", 0.135, 0.4464, 0.0721], ["Si", "2a", 0.3034, 0.956, 0.921], ["Si", "2a", 0.3756, 0.1952, 0.5665], ["O", "2a", 0.0194, 0.7193, 0.2864], ["O", "2a", 0.0641, 0.7022, 0.7777], ["O", "2a", 0.0795, 0.981, 0.9171], ["O", "2a", 0.1151, 0.3209, 0.9814], ["O", "2a", 0.1386, 0.2055, 0.524], ["O", "2a", 0.1521, 0.5524, 0.4903], ["O", "2a", 0.1816, 0.8182, 0.5256], ["O", "2a", 0.2021, 0.5794, 0.0178], ["O", "2a", 0.2716, 0.4192, 0.2219], ["O", "2a", 0.274, 0.4747, 0.7856], ["O", "2a", 0.2912, 0.9586, 0.7678], ["O", "2a", 0.3795, 0.8169, 0.9899], ["O", "2a", 0.4092, 0.3007, 0.4633], ["O", "2a", 0.4191, 0.0819, 0.9961], ["O", "2a", 0.4275, 0.0471, 0.5402], ["O", "2a", 0.4558, 0.6988, 0.7557], ["O", "2a", 0.4784, 0.2524, 0.71], ["F", "2a", 0.2432, 0.9699, 0.2396]], "relaxed_in": "r²SCAN", "starting_structure": "a calculated one from the Materials Project"}, "ground_state": {"method": "r²SCAN", "program": "dft", "energy_above_hull_meV_per_atom": 0, "magnetic_order": "none"}, "notes_on_the_results": {"notes": ["Where the asymmetry is near 1, Vzz's sign and axis say little.", "The remaining notes are on the crystal's structure and ground state.", "Learned potentials relaxed some other structures of this formula and put them higher, and DFT didn't calculate them, so one may still be lower."]}, "run_times": {"this_property": ["r²SCAN single point with electric field gradients (60 atoms, 48 k-points): 50 s on 16 vCPUs (AMD EPYC)."]}}